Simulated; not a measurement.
{"what": "The passage of one Ag atom through monolayer 1T-HfS₂ with no defect.", "series": ["Metals through monolayer 1T-HfS₂ with no defect (the metal changes)", "Ag through openings in monolayer 1T-HfS₂ (the opening changes)", "Ag through sheets with no defect (the sheet changes)"], "method": "Plane-wave PAW DFT in our DFT code, with a smooth cutoff about 420 eV, Gaussian smearing of 0.01 eV, a dipole correction and a search for lower electronic states at each minimum and top. Structures, and every value that names no other method, are from r²SCAN+rVV10 on Γ alone, at its own lattice constant. The values of HSE06+rVV10, rev-vdW-DF2, RPBE are single points at those structures, and not their own minima or saddles. HSE06's rVV10 has our DFT code's own fitted damping. RPBE has no dispersion. Each value under energies includes the change that r²SCAN+rVV10 gave on a Γ-centred 3×3 k-mesh. The periodic cell is neutral, with one guest, and the sheet free-standing, with no substrate, metal film or field. Energies are static, with no zero-point or thermal terms, and with collinear spin and no spin–orbit coupling.", "search": "The learned potential PET-MAD-S 1.6 proposed the structures: it dropped the atom on up to ten spots of each face (or of one, where they're alike) and put it at 16 random places in the sheet, all within 2.4 Å of the cell's middle, and relaxed 11 ways through, of which 1 had its minima relaxed in DFT. The minima and tops given here were then relaxed in r²SCAN+rVV10, with every atom free and the cell fixed, the tops by a climbing elastic band. The atom was also dropped on any of the usual sites that those lacked in r²SCAN+rVV10 itself. The path is the lowest over all those hops, which may be joined through copies by symmetry. Hops that looked far lower than the highest weren't climbed. No path was tried on which the atom stays behind in place of one of the sheet's, so a lower route may exist. The landings and the path were chosen on the coarser k-mesh. In choosing the deepest minimum, one more within 0.15 eV of the lowest was also compared on the finer one.", "lab_check": "The barriers are unchecked, as we found no measured one for a metal's passage through a known opening. Against related measurements, mostly on supported sheets or bulk crystals, r²SCAN+rVV10 missed two of our marks. Taking a top under the free atom's energy plus 0.3 eV as passable, it gave 4 of 5 reported outcomes (3 of them inferred with DFT's help), but not the only one that was blocked, Au at bilayer silica. For K on graphene it gave a binding 46% (0.46 eV) stronger, and a height just over 7% lower, than those on graphite, against marks of 25% and 7%. It met our marks on 6 bond lengths in graphene's holes (1.2% off on average; 4 are EXAFS fits of N-doped carbon powders) and on adatoms' sites and magnetism (5 of 6 right, but not Co's site).", "known_errors": "The search can miss a lower path or minimum. A second one, with other random starts and twice the effort, moved 5 of 58 random cases' barriers by over 0.1 eV: one down by 0.4 eV (53%), and four up by 8 to 14%. Another learned potential led DFT to a barrier over 0.1 eV lower in 2 of 27 (by 4 to 5%), and to such a deeper minimum in 1 of 28 (by 7% of its binding). Cells about twice as large moved 10 barriers by 0.05 eV on average (1.5% of their mean, but 45% of the smallest), and their binding energies by up to 7%, though the cases that depend most on the k-mesh weren't among them. In 4 cases VASP, on the same structures, differed by up to 0.02 eV in the barrier (at most 8%) and up to 0.13 eV in the binding energy (29% of that one).", "definitions": "A minimum counts if the guest has pulled none of the sheet's atoms from its place, or else only where no other was found. A landing is the lowest such one that an atom dropped from that side relaxed into, which can lie within the sheet, or at which the proposed paths stopped at over 1.9 Å from the middle on that side, if the way from there has the same top. A barrier is the path's top over that landing, so it leaves out the energy to get away again afterwards. The binding energy is the free atom's and the empty sheet's, less that of the deepest minimum that counts, which needn't lie on the path. A height is over the sheet's middle plane, as that lies about the atom. The solid metal is fcc Ag.", "doubts": ["Some of these results are doubtful; see the notes after them."], "empty_sheet": {"cell": "Hf16S32", "unstrained_lattice_constant_A": 3.633, "faces_are_alike": true, "widest_straight_channel_radius_to_the_nuclei_A": 1.21, "cell_moment_muB": {"r²SCAN+rVV10": 0.0, "HSE06+rVV10": 0.0, "rev-vdW-DF2": 0.0, "RPBE": 0.0}, "highest_filled_and_lowest_empty_level_from_the_upper_vacuum_eV": {"r²SCAN+rVV10": [-6.69, -5.09], "HSE06+rVV10": [-7.04, -4.94]}}, "free_atom_moment_muB": {"r²SCAN+rVV10": 1.0, "HSE06+rVV10": 1.0, "rev-vdW-DF2": 1.0, "RPBE": 1.0}, "energies": {"barrier_from_above_eV": {"r²SCAN+rVV10": 3.38, "HSE06+rVV10": 3.54, "rev-vdW-DF2": 3.07, "RPBE": 3.36}, "binding_energy_eV": {"r²SCAN+rVV10": 1.46, "HSE06+rVV10": 1.33, "rev-vdW-DF2": 1.27, "RPBE": 0.69}, "top_over_the_free_atom_eV": {"r²SCAN+rVV10": 1.93, "HSE06+rVV10": 2.21, "rev-vdW-DF2": 1.8, "RPBE": 2.67}, "deepest_minimum_over_the_solid_metal_eV": {"r²SCAN+rVV10": 1.71}, "top_over_the_solid_metal_eV": {"r²SCAN+rVV10": 5.09}}, "agreement": {"barrier_from_above": "The 4 functionals span 0.47 eV (14% of r²SCAN+rVV10's value), and agree on the sign.", "binding_energy": "The 4 functionals span 0.77 eV (53% of r²SCAN+rVV10's value), and agree on the sign.", "top_over_the_free_atom": "The 4 functionals span 0.87 eV (45% of r²SCAN+rVV10's value), and agree on the sign."}, "rates": {"about": "log₁₀ of the passages a second of an atom at the upper landing, by Arrhenius's law with an assumed, and not calculated, attempt frequency of 10¹³ per second. It leaves out getting away on the far side, and the atom's leaving by easier ways.", "at_100_C": {"r²SCAN+rVV10": -32.7, "HSE06+rVV10": -34.8, "rev-vdW-DF2": -28.5, "RPBE": -32.4, "spread_in_decades": 6.3}, "at_400_C": {"r²SCAN+rVV10": -12.3, "HSE06+rVV10": -13.5, "rev-vdW-DF2": -10.0, "RPBE": -12.2, "spread_in_decades": 3.5}}, "landing_from_above": {"height_A": 2.97, "nearest_neighbours_A": {"S": [2.55, 2.55, 2.56], "Hf": [3.05]}, "guest_hirshfeld_moment_muB": 0.0, "guest_bader_charge_e": 0.55, "largest_move_of_a_sheet_atom_A": 0.18, "cell_moment_muB": {"r²SCAN+rVV10": 1.0, "HSE06+rVV10": 1.0, "rev-vdW-DF2": 1.0, "RPBE": 1.0}, "about_the_moments": "On the finer k-mesh r²SCAN+rVV10 gives the cell 0.34 μB, so these moments, and the splitting of any levels, come partly from the coarser one.", "highest_filled_and_lowest_empty_level_from_the_upper_vacuum_eV": {"r²SCAN+rVV10": [-4.69, -4.62], "HSE06+rVV10": [-4.71, -4.47]}}, "top_of_the_path": {"height_A": -0.05, "nearest_neighbours_A": {"S": [2.4, 2.48], "Hf": [2.58, 2.62, 2.94, 3.32]}, "guest_hirshfeld_moment_muB": 0.0, "guest_bader_charge_e": 0.2, "sheet_bonds_opened": ["Hf–S from 2.54 to 4.54 Å", "Hf–S from 2.54 to 4.10 Å"], "largest_move_of_a_sheet_atom_A": 1.18, "cell_moment_muB": {"r²SCAN+rVV10": 1.0, "HSE06+rVV10": 1.0, "rev-vdW-DF2": 1.0, "RPBE": 1.0}, "about_the_moments": "On the finer k-mesh r²SCAN+rVV10 gives the cell 0.34 μB, so these moments, and the splitting of any levels, come partly from the coarser one.", "highest_filled_and_lowest_empty_level_from_the_upper_vacuum_eV": {"r²SCAN+rVV10": [-5.16, -5.02], "HSE06+rVV10": [-5.2, -4.87]}, "energy_of_bending_the_sheet_alone_eV": 3.39}, "path": {"about": "From above to below, in r²SCAN+rVV10, without the finer mesh. Energies count from the landing from above, and the images' include the smearing's entropy.", "steps": [{"minimum_eV": 0.0, "height_A": 2.97, "nearest_neighbours_A": {"S": [2.55, 2.55, 2.56], "Hf": [3.05]}}, {"hop": "not climbed, as it looked far lower than the highest"}, {"minimum_eV": 0.03, "height_A": 2.77, "nearest_neighbours_A": {"S": [2.52, 2.52, 2.52]}}, {"hop": "climbed", "top_eV": 3.03, "images_height_A": [2.77, 3.01, 2.0, 1.04, -0.05, -1.28, -2.01, -3.0, -2.77], "images_eV": [0.03, 0.14, 1.0, 2.35, 3.03, 2.05, 0.93, 0.13, 0.03], "images_cell_moment_muB": [1.0, 1.0, 1.0, 1.0, 1.0, 1.0, 1.0, 1.0, 1.0]}, {"minimum_eV": 0.03, "height_A": -2.77, "nearest_neighbours_A": {"S": [2.52, 2.52, 2.52]}}, {"hop": "not climbed, as it looked far lower than the highest"}, {"minimum_eV": 0.0, "height_A": -2.97, "nearest_neighbours_A": {"S": [2.55, 2.55, 2.56], "Hf": [3.05]}}]}, "structures": {"about": "Cartesian positions in Å, from r²SCAN+rVV10, of the guest and of 24 of the sheet's atoms about its way.", "cell": [[14.533, 0.0, 0.0], [-7.267, 12.586, 0.0], [0.0, 0.0, 17.0]], "empty": ["Hf -0.91 1.57 0.00", "S 0.91 0.52 1.44", "S -0.91 -0.52 -1.44", "S -0.91 3.67 1.44", "S -2.72 2.62 -1.44", "Hf 0.91 -1.57 0.00", "S 2.73 -2.62 1.44", "S 0.91 -3.67 -1.44", "Hf 2.72 1.57 0.00", "S 4.54 0.53 1.44", "S 2.73 -0.52 -1.44", "Hf 0.91 4.72 0.00", "S 2.72 3.67 1.44", "S 0.91 2.62 -1.44", "Hf 4.54 -1.57 0.00", "S 4.54 2.62 -1.44", "S -4.54 -2.62 1.44", "Hf -4.54 1.57 0.00", "S -2.73 0.53 1.44", "S -4.54 -0.52 -1.44", "Hf -0.91 -4.72 0.00", "Hf -2.72 -1.57 0.00", "S -0.91 -2.62 1.44", "S -2.72 -3.67 -1.44"], "landing_from_above": ["Ag -0.91 1.57 2.87", "Hf -0.90 1.58 -0.18", "S 0.92 0.52 1.42", "S -0.91 -0.55 -1.48", "S -0.90 3.68 1.42", "S -2.75 2.64 -1.46", "Hf 0.91 -1.62 -0.02", "S 2.72 -2.61 1.45", "S 0.90 -3.69 -1.42", "Hf 2.76 1.59 -0.02", "S 4.53 0.52 1.45", "S 2.71 -0.52 -1.43", "Hf 0.94 4.75 -0.03", "S 2.71 3.66 1.44", "S 0.93 2.63 -1.49", "Hf 4.55 -1.57 -0.01", "S 4.55 2.64 -1.42", "S -4.54 -2.61 1.44", "Hf -4.58 1.59 -0.01", "S -2.73 0.52 1.43", "S -4.53 -0.51 -1.43", "Hf -0.91 -4.73 0.05", "Hf -2.73 -1.61 -0.02", "S -0.91 -2.60 1.44", "S -2.72 -3.69 -1.44"], "top_of_the_path": ["Ag -0.28 -0.01 -0.10", "Hf -1.00 2.23 0.97", "S 0.86 0.84 1.94", "S -0.91 -1.06 -2.15", "S -0.96 4.30 2.06", "S -2.52 2.70 -1.01", "Hf 1.04 -2.12 -0.90", "S 2.53 -2.64 1.08", "S 0.98 -4.23 -1.94", "Hf 2.60 1.59 0.32", "S 4.53 0.42 1.49", "S 2.71 -0.34 -1.47", "Hf 0.96 4.92 0.26", "S 2.78 3.77 1.65", "S 0.66 2.68 -0.91", "Hf 4.51 -1.56 -0.11", "S 4.42 2.58 -1.27", "S -4.40 -2.58 1.24", "Hf -4.49 1.56 0.09", "S -2.65 0.35 1.39", "S -4.53 -0.40 -1.53", "Hf -0.94 -4.91 -0.22", "Hf -2.65 -1.70 -0.46", "S -0.71 -2.65 0.91", "S -2.79 -3.88 -1.69"]}, "notes_on_the_results": {"doubts": ["The finer k-mesh moved r²SCAN+rVV10's barrier from 3.03 to 3.38 eV, so it probably depends on the cell's size too. On that mesh the guest leaves a band partly filled, which at this coverage costs an energy that a lone atom wouldn't pay."]}, "run_times": ["relaxation with r²SCAN+rVV10 in our DFT code (3 atoms): 8 s on 8 vCPUs (AMD EPYC).", "starting structures, relaxed by the learned potential PET-MAD-S 1.6 (48 atoms): 26 s on 4 vCPUs (AMD EPYC).", "r²SCAN+rVV10 relaxations in our DFT code, with searches for lower electronic states, 6 runs (48 to 49 atoms): 41 to 126 s each on 16 vCPUs (AMD EPYC).", "a search for resting places and paths, by the learned potential PET-MAD-S 1.6 (49 atoms): 437 s on 8 vCPUs (Intel Xeon).", "r²SCAN+rVV10 climbing elastic band in our DFT code, with a search for lower electronic states at its top (49 atoms): 731 s on 16 vCPUs (AMD EPYC).", "single points in our DFT code, with searches for lower electronic states, by r²SCAN+rVV10, rev-vdW-DF2, RPBE, 5 runs (1 to 49 atoms): 34 to 525 s each on 16 vCPUs (AMD EPYC, AMD EPYC 9755).", "HSE06+rVV10 single point in our DFT code, started from r²SCAN+rVV10's, with searches for lower electronic states, 4 runs (1 to 49 atoms): 17 to 32 s each on one H200.", "single points in our DFT code, with searches for lower electronic states, by r²SCAN+rVV10 (48 atoms): 47 s on 16 vCPUs (AMD EPYC).", "r²SCAN+rVV10 relaxation of the solid metal in our DFT code (1 atoms): 7 s on 8 vCPUs (AMD EPYC)."]}